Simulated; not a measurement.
{"formula": "BaNi2Si2", "space_group": "Cmcm", "property": "optical response and colour of a metal", "method": {"name": "r²SCAN", "program": "dft", "known_error": "In our tests on 21 metals, its reflectance near 633 nm missed the measured one by 4 percentage points in the median, but by 19 to 28 in copper, TiN and AuAl₂, and in an earlier test by 38 in VN."}, "notes": ["The spectrum is that of independent particles, without local fields or spin–orbit coupling. The free electrons' damping isn't calculated, but taken as 0.1 eV. The transitions between bands are smeared by 0.1 eV, and their lifetimes, which would smooth peaks and dips, are left out.", "A reflectance is a flat surface's at normal incidence, and the colour is that of its mirror reflection in daylight. They and ε are means over polarisations. The film is free-standing and has that mean ε, and the sunlight is AM1.5G. The sphere is far smaller than the wavelength, and a value for a range is a mean over photon energy.", "The lowest plasmon is taken as the first energy at which ε₁ rises through zero with an ε₂ under 2, or under 5 if that zero is sharp. The strongest peak of energy loss can lie far higher. Over 8 eV ε₁ often grazes zero, so the plasmon can be many eV wide, and another zero could have counted. Its energy hasn't been tested against measurement."], "values": {"unscreened_plasma_energy_of_free_electrons_eV": 3.21, "least_unscreened_plasma_energy_over_polarisations_eV": 2.92, "polarisation_of_plasmon_and_onset": "along b", "lowest_plasmon_eV": 11.52, "interband_onset_eV": null, "reflectance_percent": {"450 nm": 42, "550 nm": 46, "633 nm": 49, "650 nm": 49}, "permittivity_at_633_nm": {"ε1": -1.8, "ε2": 15}, "interband_ε2": {"0.5 eV": 21, "0.75 eV": 16, "1 eV": 14, "1.25 eV": 24, "1.5 eV": 22, "2 eV": 14, "3 eV": 7.8, "5 eV": 5.8}, "plasmonic_quality_−ε1/ε2_at_633_nm": 0.12, "colour_CIELAB": {"L*": 73, "a*": 1, "b*": 5, "C*": 5}, "sunlight_absorbed_by_an_opaque_piece_percent": 51, "daylight_through_a_10_nm_film_percent": 36, "width_of_hyperbolic_range_eV": 0.0, "absorption_of_a_small_sphere_in_water_um2_per_um3": {"400 to 700 nm": 22, "700 to 1350 nm": 7.3}, "mean_interband_ε2_from_800_to_2500_nm": 19}, "structure": {"cell": {"a": 6.45, "b": 5.326, "c": 11.484}, "sites": [["Ba", "4c", 0, 0.2029, 0.25], ["Ni", "8e", 0.204, 0, 0], ["Si", "8f", 0, 0.3113, 0.565]], "relaxed_in": "r²SCAN", "starting_structure": "a measured one from the Crystallography Open Database"}, "ground_state": {"method": "r²SCAN", "program": "dft", "energy_above_hull_meV_per_atom": 0, "magnetic_order": "none"}, "notes_on_the_results": {"notes": ["The free electrons' plasma energy is 3.21 eV (2.9 along a, 3.4 along b and 3.3 along c). The plasmon is given for light polarised along b, where the crystal conducts best. That polarisation's ε₁ first rises through zero at 0.81 eV, but with an ε₂ of 17 that is too damped to count as a plasmon. The lowest zero that is sharp, or has little loss, is the plasmon at 11.52 eV.", "Up to 8 eV, the mean ε₂ of the transitions between bands has a local peak of 25 at 1.4 eV. For light polarised along b, the ε₂ of the transitions between bands is already over 1 at 0.3 eV, the lowest energy that is looked at, so no onset is given. A clear window, in which it stays under 1 just above the plasmon, is looked for only where the plasmon lies under 5 eV.", "At 633 nm, by axis, ε is −3.0 + 21i along a, −4.9 + 17i along b and 2.6 + 7.4i along c. Depending on the polarisation, it reflects 57% along a, 58% along b and 32% along c, a contrast of 26 points.", "The absorption of a small sphere of it in water has no strong, clear peak between 0.5 and 5 eV, but rises to 55 μm² per μm³ by 5 eV. The sphere's plasmon needs ε₁ near −3.5 and a small ε₂.", "From 1.44 eV to 3.47 eV, ε₁ is negative for one polarisation and positive for another, and that is the widest of several such stretches. But to count as hyperbolic it has to be larger in size than ε₂ in both, and no such range is 0.05 eV wide. Within that stretch it comes nearest at 2.40 eV, where ε is −4.4 + 12i along a, −2.0 + 12i along b and 3.5 + 6.8i along c."]}, "run_times": {"this_property": ["r²SCAN single point with independent-particle optics (10 atoms, 324 k-points, 87 empty bands): 15 min on 4 vCPUs (AMD EPYC)."]}}